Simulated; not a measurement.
{"formula": "Zn2SiTe4", "space_group": "I-42m", "property": "relaxed structure and formation energy", "method": {"name": "r²SCAN+rVV10", "program": "dft", "known_error": "On compounds with a large volume per atom in our tests, it missed measured formation enthalpies by 0.06 eV per atom and volumes by 1.7% on average. Its competing phases and elements may have used any of our builds. Put on one zero, their energies agreed within 0.13 meV per atom in nine of ten, but about one magnetic run in fifty ended in another state."}, "notes": ["A learned potential took the relaxation's first steps, and DFT finished it. No distortion of lower symmetry was looked for, except any that an order of spins or orbitals brings, so the crystal may be unstable against one.", "The values with spin–orbit coupling rest on a further run, with no atom moved. All the others leave it out.", "The hull is built from a list of measured and predicted phases of these elements, in the same method. Most of those were relaxed by a learned potential and then loosely by DFT, which in a few left the potential's cell as it was.", "The formation energy is relative to hcp Zn, diamond Si and trigonal Te.", "Our list of phases has no other structure of this formula, so none was compared.", "The gap in r²SCAN+rVV10 is typically 20 to 30% too narrow, by our tests.", "With spin–orbit coupling a gap in r²SCAN+rVV10 is usually too narrow, so it needn't be nearer the real one than the gap without."], "structure": {"cell": {"a": 6.09, "c": 11.241}, "sites": [["Zn", "4d", 0, 0.5, 0.25], ["Si", "2a", 0, 0, 0], ["Te", "8i", 0.2474, 0.2474, 0.3856]], "relaxed_in": "r²SCAN+rVV10", "before_relaxation": {"source": "a calculated one, made by putting other elements into a structure from the Materials Project or the Crystallography Open Database and relaxing it with the learned potential PET-OMat", "space_group": "I-42m", "cell": {"a": 6.187, "c": 11.468}, "sites": [["Zn", "4d", 0, 0.5, 0.25], ["Si", "2a", 0, 0, 0], ["Te", "8i", 0.2495, 0.2495, 0.3856]]}}, "values": {"formation_energy_eV_per_atom": -0.328, "energy_above_hull_meV_per_atom": 13, "cohesive_energy_eV_per_atom": 2.93, "band_gap_eV": 1.54, "gap_is_direct": false, "least_direct_gap_eV": 1.86, "density_g_per_cm3": 5.33, "volume_Å3_per_atom": 29.78, "magnetic_order": "none", "formation_energy_with_spin_orbit_eV_per_atom": -0.32, "band_gap_with_spin_orbit_eV": 1.28, "least_direct_gap_with_spin_orbit_eV": 1.83, "dimensions_of_bonding": 3, "is_polar": false, "nearest_neighbours_Å": {"Si–Te": 2.53, "Zn–Te": 2.64}, "neighbours": {"Zn": "4 Te at 2.64 Å [ZnTe₄ tetrahedron]", "Si": "4 Te at 2.53 Å [SiTe₄ tetrahedron, angles 105 to 119°]", "Te": "1 Si at 2.53 Å and 2 Zn at 2.64 Å"}, "lowest_mixture_of_other_formulas": [{"formula": "ZnTe", "space_group": "F-43m", "share_of_atoms": 0.571, "formation_energy_eV_per_atom": -0.534, "structure_is_from": "the Materials Project"}, {"formula": "SiTe2", "space_group": "P2_1/c", "share_of_atoms": 0.429, "formation_energy_eV_per_atom": -0.082, "structure_is_by_analogy": true}], "energy_above_that_mixture_meV_per_atom": 13}, "notes_on_the_results": {"notes": ["Through its 4 Te, Zn shares corners with 4 Zn (Zn–Te–Zn 109°) and 4 Si. Through its 4 Te, Si shares corners with 8 Zn.", "No moments survive from a start with parallel spins.", "The band gap is indirect, from Γ to the zone-boundary point k = (0, 0, 1). The least direct gap lies at the zone-boundary point k = (0.5, 0.5, 0). Here k is in the reciprocal axes of the conventional cell."]}, "run_times": {"relaxation_and_ground_state": ["r²SCAN+rVV10 single point, 3 runs (7 atoms): from 4 s (32 k-points) to 12 s (75 k-points, spin-polarised) on 4 vCPUs, summing to 23 s.", "r²SCAN+rVV10 relaxation (7 atoms, 75 k-points, 6 steps): 21 s on 4 vCPUs (Intel Xeon Platinum 8375C).", "r²SCAN+rVV10 single point with band energies, 2 runs (7 atoms, 75 k-points): 7 s (bands at 30 k-points) and 13 s (bands at 49 k-points) on 4 vCPUs.", "r²SCAN+rVV10+SOC single point with band energies, 2 runs (7 atoms, 32 k-points): 14 s (bands at 8 k-points) and 26 s (with a search for the band edges over many further k-points) on 4 vCPUs.", "Together these used 6.9 vCPU-minutes."]}}